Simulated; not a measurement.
{"formula": "Rb2Ni3S4", "space_group": "Fmmm", "property": "Bader charges", "method": {"name": "r²SCAN, with Bader's analysis of the density", "program": "our DFT code", "known_error": "In our tests on over 100 crystals, our DFT code's and VASP's mean charges of an element differed by 0.01 e in the median, and by about 0.3 e at most, in perchlorates, where our DFT code's match a calculation with all the electrons."}, "notes": ["A Bader charge is not an oxidation state: in a salt it's usually smaller, and in an alloy it also counts how the atoms share the space.", "Our own script averages the atoms' charges, and gives any maximum of the density on a bond between two like atoms of a non-metal or metalloid to those atoms."], "structure": {"cell": {"a": 5.865, "b": 9.934, "c": 13.804}, "sites": [["Rb", "8i", 0, 0, 0.3383], ["Ni", "4a", 0, 0, 0], ["Ni", "8e", 0.25, 0.25, 0], ["S", "16m", 0, 0.1677, 0.1037]], "relaxed_in": "r²SCAN", "starting_structure": "a calculated one from the Materials Project"}, "values": {"mean_charges_e": {"Rb": 0.82, "Ni": 0.48, "S": -0.77}, "mean_basin_volumes_Å3": {"Rb": 27.2, "Ni": 13.7, "S": 26.4}}, "ground_state": {"method": "r²SCAN", "program": "our DFT code", "energy_above_hull_meV_per_atom": 0, "magnetic_order": "none"}, "notes_on_the_results": {"notes": ["The remaining notes are on the crystal's structure and ground state.", "At its size, the gap in r²SCAN is typically 20 to 40% too narrow, by our tests, and can be under half the real one."]}, "run_times": {"this_property": ["Our DFT code, r²SCAN single point with Bader charges (9 atoms, 192 k-points): 23 s on 4 vCPUs (AMD EPYC)."]}}